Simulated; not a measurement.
{"formula": "PbF2", "space_group": "Pnma", "property": "refractive index and optical absorption", "method": {"name": "r²SCAN with spin–orbit coupling, by independent particles, with the shift that would give HSE06's gap without the coupling, and without excitons, local fields or phonons", "program": "dft", "known_error": "In our tests it missed 15 measured gaps of compounds of Tl, Pb or Bi by 0.4 eV on average, mostly too low, and eight refractive indices were 4% too high."}, "notes": ["Each transition is smeared by 0.1 eV, which limits how well an onset is placed.", "In our tests on five halides of Tl or Pb, HSE06's gap with the coupling was 0.4 to 1.0 eV narrower than the measured one.", "The remaining notes are on the crystal's structure and ground state.", "Without spin–orbit coupling, the gap in r²SCAN of a halide of Tl or Pb is typically about 10% too narrow.", "With spin–orbit coupling a gap in r²SCAN is usually too narrow, so it needn't be nearer the real one than the gap without."], "values": {"refractive_index_at_long_wavelengths": 1.89, "electronic_permittivity": 3.59, "refractive_index_at_589_nm": 1.94, "refractive_index_at_589_nm_by_polarisation": {"along a": 1.94, "along b": 1.94, "along c": 1.92}, "birefringence_at_long_wavelengths": 0.017, "birefringence_at_589_nm": 0.019, "abbe_number": 30, "onset_of_direct_absorption_at_1_per_μm_eV": 5.45, "onset_above_band_gap_eV": 0.26, "onset_of_direct_absorption_at_10_per_μm_eV": 5.57, "direct_absorption_at_589_nm_per_μm": 0, "efficiency_of_an_ideal_solar_cell_0.5_μm_thick_by_direct_absorption_percent": 0.0}, "measured": ["Measured on PbF2 (phase not stated): electronic permittivity 3.08.", "Measured: refractive index 1.847 (at 589 nm, 9-coordinate polymorph).", "Measured: refractive index 1.83 (orthorhombic, powder, average index).", "Measured: refractive index 1.847 (at 589 nm, cation coordination 9, mean if anisotropic)."], "structure": {"cell": {"a": 6.419, "b": 3.884, "c": 7.683}, "sites": [["Pb", "4c", 0.2445, 0.25, 0.1043], ["F", "4c", 0.0271, 0.25, 0.8482], ["F", "4c", 0.1406, 0.25, 0.4362]], "relaxed_in": "r²SCAN", "starting_structure": "a measured one from the Crystallography Open Database"}, "ground_state": {"method": "r²SCAN", "program": "dft", "energy_above_hull_meV_per_atom": 0, "magnetic_order": "none"}, "notes_on_the_results": {"notes": ["Every transition is moved up by 0.81 eV, which without the coupling would make the least direct gap 5.83 eV, as in HSE06. The coupling narrows r²SCAN's least direct gap by 0.39 eV, to 4.63 eV, which the shift makes 5.44 eV. It narrows r²SCAN's band gap by 0.38 eV, and the same change turns the 5.57 eV in HSE06 into 5.19 eV.", "The polarisations' onsets lie close together: their spread, from where one reaches 1 per μm to where all do, is 0.02 eV.", "Up to 12 eV, the mean ε₂, smoothed by 0.1 eV, has peaks of 6.0 at 6.3 eV, 5.8 at 7.8 eV and 4.5 at 10.0 eV.", "Without the coupling, by the same functional and shift, absorption would reach 1 per μm at 5.85 eV, which is 0.28 eV above its band gap of 5.57 eV; the index at 589 nm would be 1.90; the Abbe number would be 35.3; a film's efficiency would be 0.0%."]}, "run_times": {"this_property": ["r²SCAN single point, 2 runs (12 atoms): 7 s (54 k-points) and 9 s (200 k-points) on 4 vCPUs (AMD EPYC).", "HSE06 single point with band energies (12 atoms, 45 k-points, bands at 9 k-points): 14 s on 16 vCPUs (AMD EPYC).", "r²SCAN+SOC single point with band energies (12 atoms, 54 k-points, with a search for the band edges over many further k-points): 8 s on 16 vCPUs (AMD EPYC).", "r²SCAN+SOC single point with independent-particle optics (12 atoms, 72 k-points, 4,608-point k-mesh for the optics, 192 bands): 8.4 min on 16 vCPUs (AMD EPYC).", "r²SCAN single point with independent-particle optics (12 atoms, 72 k-points, 4,608-point k-mesh for the optics, 96 bands): 55 s on 16 vCPUs (AMD EPYC).", "r²SCAN single point with independent-particle optics (12 atoms, 90 k-points, 45-point k-mesh for the optics, 96 bands, k·p interpolation between the k-points): 42 s on 4 vCPUs (AMD EPYC).", "Together these used 2.7 vCPU-hours."]}}